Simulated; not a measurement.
{"formula": "SiC", "space_group": "F-43m", "property": "point defect", "of": {"defect": "Li on Si's site"}, "method": {"name": "r²SCAN supercell at one k-point, searched from several starting structures in PBEsol, corrected for its size, and set against HSE06's band edges, with the energies of the states that are stable or nearly so from a larger supercell of 144 atoms", "program": "VASP 6.6.1, with our DFT code for the band edges and the permittivity, and pydefect 0.10.1 for the correction", "known_error": "This sort of defect wasn't checked systematically, but donors' levels deeper than 0.1 eV were 0.4 eV from measured ones on average, and anion vacancies' 0.6 eV; formation energies were 0.5 eV off for Schottky and Frenkel pairs, nearly all in halides, and a like calculation of neutral oxygen vacancies was 0.8 eV off; those tests had no larger supercell."}, "notes": ["The remaining notes are on the crystal's structure and ground state.", "The gap in r²SCAN is typically 20 to 30% too narrow, by our tests."], "caution": "Some of these results are doubtful; see the notes after them.", "values": {"host_band_gap_eV": 2.23, "stable_charges": [0, -1, -2], "further_charges_may_be_stable": true, "transition_levels": [{"charges": "0/-1", "above_valence_band_eV": 1.42, "below_conduction_band_eV": 0.81}, {"charges": "-1/-2", "above_valence_band_eV": 1.89, "below_conduction_band_eV": 0.34}], "formation_energy_with_fermi_level_at_valence_band_top_eV": {"0": 5.04, "-1": 6.46, "-2": 8.35, "-3": 10.72}, "formation_energy_with_fermi_level_in_mid_gap_eV": 5.04, "growth_for_these_energies": {"favours_the_defect": "most", "chemical_potentials_from_elements_at_0_K_eV": {"Li": -0.17, "Si": -0.59}, "in_equilibrium_with": ["solid LiC₁₂ from the Materials Project", "solid Li₄C₃ from OQMD"]}, "unpaired_electrons": {"0": 3, "-1": 2, "-2": 1}, "capture_of_a_carrier": {"charge_before": -1, "captures": "hole", "zero_phonon_line_eV": 1.42, "relaxation_energy_eV": 0.35, "mean_phonon_energy_meV": 71, "huang_rhys_factor": 4.9, "classical_barrier_to_nonradiative_capture_eV": 0.81, "emission_peak_if_radiative_eV": 1.07, "emission_width_at_300_K_eV": 0.4}}, "structure": {"cell": {"a": 4.356}, "sites": [["Si", "4a", 0, 0, 0], ["C", "4c", 0.25, 0.25, 0.25]], "relaxed_in": "r²SCAN", "starting_structure": "a measured one from the Crystallography Open Database"}, "ground_state": {"method": "r²SCAN", "program": "our DFT code", "energy_above_hull_meV_per_atom": 0, "magnetic_order": "none"}, "notes_on_the_results": {"notes": ["Charges from +1 to −3 were calculated, in a supercell of 72 atoms whose images lie 9.7 Å apart. There, at one mean-value k-point, away from Γ, VASP relaxed 16 defect structures with PBEsol, and then, with r²SCAN, the best at each charge that the defect held. A relaxation stops, often at its first step in the second functional, once it is predicted to gain under 4 meV more in the first or 8 meV in the second, and that gain is counted. One that runs out of steps may have up to 50 meV left. The size correction (after Kumagai and Oba) uses a static permittivity of 9.8.", "Aligned by the mean electrostatic potential, HSE06's valence-band top lies 0.50 eV below r²SCAN's, and its conduction-band bottom 0.01 eV above r²SCAN's, whose gap is 1.72 eV with the supercell's settings. Unless it is said below, a deep level stays put while those edges move, so its depth changes by that edge's shift.", "With r²SCAN, VASP also relaxed the states that are stable or nearly so in a larger supercell, of 144 atoms whose images lie 12.7 Å apart, and corrected them likewise. That changed their energies by −0.02 eV at 0, −0.01 eV at −1, −0.03 eV at −2 and −0.12 eV at −3. The results include those changes, while the structures, the relaxation that follows a capture and any other state's energy are the first cell's. Counting from the valence-band top, the first cell alone gave (0/−1) at 1.41 eV; (−1/−2) at 1.91 eV.", "It isn't clear whether one of its orbitals shifts with a band edge from r²SCAN to HSE06, which leaves its donor level (between 1.72 and 2.23 eV below the conduction-band bottom) unsettled.", "At a charge of −2, with one unpaired electron and 54% of the atoms' spin on one C, it has 4 C at 2.00 to 2.20 Å, where Si had 4 C at 1.89 Å. At a charge of −1, with two unpaired electrons and 53% of the atoms' spin on two C, it has 4 C at 2.00 to 2.14 Å, where Si had 4 C at 1.89 Å. At a charge of 0, with three unpaired electrons and 62% of the atoms' spin on four C, it has 4 C at 2.08 Å, where Si had 4 C at 1.89 Å.", "At a charge of −1 the defect can capture a hole from the valence-band top, which frees 1.42 eV. The atoms then move, by 0.8 amu^½ Å in mass-weighted distance, and give 0.35 eV to phonons, so the emission peaks at 1.07 eV. Of that relaxation, 0.11 eV is the correction for the cell's size, mostly for the ions' polarisation beyond it. The motion and its forces are only those within the cell. By the forces that set off that motion, the phonons' mean energy is 71 meV, and so the Huang–Rhys factor is 4.9. That makes the band 0.37 eV wide at half its height in the cold, and 0.40 eV at 300 K. The two states' parabolas cross 0.81 eV up, which is the classical barrier to capture without light. Any error in HSE06's gap passes into these energies. Stiff modes rule the phonons' mean energy, so the Huang–Rhys factor is a lower bound. In our tests in GaN, this method's emission peaks were 0.15 to 0.9 eV too low.", "These further numbers aren't settled. A state at a charge of +1 isn't counted, since a carrier is too loosely held for this method to be trusted on its energy. If it is counted, then by r²SCAN's own states, at +1, 0, −1, −2 and −3, (+1/0) lies 0.01 eV above the valence-band top. A carrier in a wide orbital is counted from its band edge there, and moves with it from r²SCAN to HSE06. The energy of so spread a hole depends on the cell. At its one k-point, the perfect crystal's highest filled level lies 0.10 eV below the valence-band top.", "The size correction reaches 2.6 eV in the first supercell, so the energy at a charge of −3 is less sure. Each charge's spin was chosen at a k-point that splits degenerate levels, and in PBEsol unless another came close there, so a higher one may be the true one. Only the nearest neighbours are listed, so longer bonds may be left out.", "The functionals r²SCAN, HSE06 and DD-RSH-CAM agree that this defect can turn negative (an acceptor level), but not on whether it can also turn positive (a donor level): in r²SCAN it is stable at a charge of 0, −1 and −2; in HSE06 and DD-RSH-CAM at +1, 0, −1, −2 and −3. A level counts here however deep it is, and needn't dope the crystal. In r²SCAN a state at a disputed charge isn't counted, so that difference may not be real. Further charges may be stable in r²SCAN. Of the levels that can be compared, (0/−1) differs most: r²SCAN, HSE06 and DD-RSH-CAM put it 64%, 57% and 60% of the way up their gaps, and differ by 7% of the gap. These results aren't independent: each hybrid starts from r²SCAN's structures and spins and tries no other charge, and r²SCAN takes HSE06's band edges.", "Across a series of dopants on Si's site in this crystal, r²SCAN, HSE06 and DD-RSH-CAM mostly agree on the trend of the levels that all three give as values. Among 16 dopants, 63 pairs of those levels have the same charges and lie at least 5% of the gap apart in some functional, and all three put 58 of these pairs in the same order. That leaves out any level that one of them doesn't settle, on which they may agree less. On whether a dopant can turn positive, negative, both or neither anywhere in the gap, they agree for 14 of the 20 whose stable charges all three give."]}, "run_times": {"this_property": ["Our DFT code, r²SCAN single point (2 atoms, 432 k-points): 3 s on 4 vCPUs (AMD EPYC).", "Our DFT code, HSE06 single point with band energies (2 atoms, 432 k-points, bands at 1 k-point): 4 s on 16 vCPUs (AMD EPYC).", "Our DFT code, r²SCAN single point with band energies (2 atoms, 10×10×10 k-mesh, bands at 4 k-points): 3 s on 4 vCPUs (AMD EPYC).", "Our DFT code, r²SCAN DFPT Γ-point phonons, permittivity and Born charges with their ground state (2 atoms, 432 k-points, further k-points of its own for the field's response): 5 s on 4 vCPUs (AMD EPYC).", "pydefect, finite-size charge corrections, 21 runs: 2 s each on 4 vCPUs, summing to 42 s.", "Its runs, timed or not, include those on the perfect crystal, and any on an element, but not those behind its hull of competing phases."]}}